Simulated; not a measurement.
{"formula": "AgCuCdSiSe4", "space_group": "I-4", "property": "effective masses", "method": {"name": "r²SCAN without spin–orbit coupling or phonons, as the bare bands' conductivity masses, averaged over each edge's carriers at 300 K", "program": "The DFT code and BoltzTraP2 26.3.1"}, "notes": ["A carrier's mass is the harmonic mean over directions.", "The distance to the next band is the least at one k-point, among the states within 0.1 eV of the edge.", "Spin–orbit coupling splits a degenerate valence top, and can make the holes' density-of-states mass lighter.", "The remaining notes are on the crystal's structure and ground state.", "r²SCAN puts Cu's and Ag's filled d levels too high, so such a compound's gap is typically 0.6 to 1.1 eV too narrow, and can close."], "caution": "Some of these results are doubtful; see the notes after them.", "values": {"electron_mass_mₑ": 0.12, "electron_masses_by_direction_mₑ": {"in the ab plane": 0.12, "along c": 0.13}, "electron_density_of_states_mass_mₑ": 0.11, "effective_density_of_conduction_states_at_300_K_per_cm3": 9.6e+17, "conduction_bottom_at": "Γ", "distance_to_the_next_conduction_band_eV": 1.48, "hole_mass_mₑ": 0.89, "hole_masses_by_direction_mₑ": {"in the ab plane": 0.9, "along c": 0.86}, "hole_density_of_states_mass_mₑ": 1.6, "effective_density_of_valence_states_at_300_K_per_cm3": 5.2e+19, "valence_top_at": "Γ", "distance_to_the_next_valence_band_eV": 0.0}, "structure": {"cell": {"a": 5.83, "c": 11.275}, "sites": [["Ag", "2a", 0, 0, 0], ["Cu", "2b", 0, 0, 0.5], ["Cd", "2c", 0, 0.5, 0.25], ["Si", "2d", 0, 0.5, 0.75], ["Se", "8g", 0.2056, 0.2622, 0.6266]], "relaxed_in": "r²SCAN", "starting_structure": "a calculated one from the Open Quantum Materials Database"}, "ground_state": {"method": "r²SCAN", "program": "dft", "energy_above_hull_meV_per_atom": 12, "magnetic_order": "none"}, "notes_on_the_results": {"notes": ["Two bands meet at the valence top.", "The gap of these bands, 0.66 eV, is well under HSE06's with spin–orbit coupling, 1.34, so a light band's mass is probably too light."], "on_the_method": {"known_error": "These bands' gap is far from HSE06's, which our tests don't cover, and a light band's mass can then be off by a factor of two or more."}}, "run_times": {"this_property": ["r²SCAN single point with band energies (8 atoms, 128 k-points, bands at 39 k-points): 15 s on 4 vCPUs (AMD EPYC).", "r²SCAN single point with band energies, 5 runs (8 atoms, 128 k-points): from 14 s (bands at 253 k-points) to 32 s (bands at 257 k-points) on 16 vCPUs, summing to 1.9 min.", "BoltzTraP2, band interpolation and Boltzmann transport (8 atoms, 4 bands, 774 irreducible k-points): 23 s on 4 vCPUs (AMD EPYC).", "Together these used 33 vCPU-minutes."]}}